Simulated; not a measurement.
{"formula": "CoSnS", "space_group": "Pmn2_1", "property": "optical response and colour of a metal", "method": {"name": "r²SCAN", "program": "dft", "known_error": "In our tests on 21 metals, its reflectance near 633 nm missed the measured one by 4 percentage points in the median, but by 19 to 28 in copper, TiN and AuAl₂, and in an earlier test by 38 in VN."}, "notes": ["The spectrum is that of independent particles, without local fields or spin–orbit coupling. The free electrons' damping isn't calculated, but taken as 0.1 eV. The transitions between bands are smeared by 0.1 eV, and their lifetimes, which would smooth peaks and dips, are left out.", "A reflectance is a flat surface's at normal incidence, and the colour is that of its mirror reflection in daylight. They and ε are means over polarisations. The film is free-standing and has that mean ε, and the sunlight is AM1.5G. The sphere is far smaller than the wavelength, and a value for a range is a mean over photon energy. The dip is the lowest clear local minimum from 390 to 750 nm, and its place is only rough.", "The lowest plasmon is taken as the first energy at which ε₁ rises through zero with an ε₂ under 2, or under 5 if that zero is sharp. The strongest peak of energy loss can lie far higher. Over 8 eV ε₁ often grazes zero, so the plasmon can be many eV wide, and another zero could have counted. Its energy hasn't been tested against measurement.", "The remaining notes are on the crystal's structure and ground state.", "r²SCAN puts the magnetic metals Cr, Fe and Co too low in energy beside many of their compounds, so this crystal's energy above the hull may be too high."], "values": {"unscreened_plasma_energy_of_free_electrons_eV": 3.05, "least_unscreened_plasma_energy_over_polarisations_eV": 1.91, "polarisation_of_plasmon_and_onset": "along a", "lowest_plasmon_eV": 19.45, "interband_onset_eV": null, "reflectance_percent": {"450 nm": 45, "550 nm": 53, "633 nm": 49, "650 nm": 49}, "permittivity_at_633_nm": {"ε1": 13, "ε2": 21}, "dip_in_reflectance": {"wavelength_nm": 720, "reflectance_percent": 48}, "interband_ε2": {"0.5 eV": 9.5, "0.75 eV": 11, "1 eV": 12, "1.25 eV": 17, "1.5 eV": 22, "2 eV": 21, "3 eV": 15, "5 eV": 10}, "colour_CIELAB": {"L*": 77, "a*": -4, "b*": 5, "C*": 7}, "sunlight_absorbed_by_an_opaque_piece_percent": 51, "daylight_through_a_10_nm_film_percent": 20, "width_of_hyperbolic_range_eV": 0.22, "absorption_of_a_small_sphere_in_water_um2_per_um3": {"400 to 700 nm": 12, "700 to 1350 nm": 3.8}, "mean_interband_ε2_from_800_to_2500_nm": 14}, "structure": {"cell": {"a": 3.263, "b": 5.163, "c": 5.931}, "sites": [["Co", "2a", 0, 0.1923, 0], ["Sn", "2a", 0, 0.4434, 0.365], ["S", "2a", 0, 0.0474, 0.6378]], "relaxed_in": "r²SCAN", "starting_structure": "a calculated one from the Alexandria database"}, "ground_state": {"method": "r²SCAN", "program": "dft", "energy_above_hull_meV_per_atom": 48, "magnetic_order": "none"}, "notes_on_the_results": {"notes": ["The free electrons' plasma energy is 3.05 eV (4.4 along a, 2.2 along b and 1.9 along c). The plasmon is given for light polarised along a, where the crystal conducts best. That polarisation's ε₁ first rises through zero at 0.92 eV, but with an ε₂ of 14 that is too damped to count as a plasmon. The lowest zero that is sharp, or has little loss, is the plasmon at 19.45 eV.", "Up to 8 eV, the mean ε₂ of the transitions between bands has local peaks of 23 at 1.5 eV, 23 at 2.2 eV and 17 at 3.9 eV. For light polarised along a, the ε₂ of the transitions between bands is already over 1 at 0.3 eV, the lowest energy that is looked at, so no onset is given. A clear window, in which it stays under 1 just above the plasmon, is looked for only where the plasmon lies under 5 eV.", "At 633 nm, depending on the polarisation, it reflects 50% along a, 47% along b and 51% along c, a contrast of 4 points.", "The absorption of a small sphere of it in water has no strong, clear peak between 0.5 and 5 eV, but rises to 55 μm² per μm³ by 5 eV. The sphere's plasmon needs ε₁ near −3.5 and a small ε₂.", "From 0.41 eV to 0.63 eV the crystal is hyperbolic: ε₁ is negative for one polarisation and positive for another, and in both larger in size than ε₂. The loss matters least at 0.45 eV, where ε is −64 + 39i along a, 0.74 + 10i along b and 12 + 7.0i along c. Its lower end is set by the positive ε₁, and just beyond it ε is 7.1 + 8.0i along c. Its upper end is set by the negative ε₁, and just beyond it ε is −25 + 26i along a.", "The remaining notes are on the crystal's structure and ground state.", "Another structure of this formula, one built by analogy with a form of CoGeS, in space group P2_1/c, lies 44 meV per atom below the crystal."]}, "run_times": {"this_property": ["r²SCAN single point with independent-particle optics (6 atoms, 588 k-points, 41 empty bands): 18 min on 4 vCPUs (AMD EPYC)."]}}